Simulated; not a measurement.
{"film": "amorphous In–Ga–Zn oxide (In:Ga:Zn = 5:1:3)", "defect": "an oxygen vacancy", "method": "Plane-wave PAW DFT in VASP 6.6.1, with the potentials In_d, Ga_d_GW, Zn, O and H, at 450 eV, in a periodic amorphous cell of about 72 metal atoms, made self-consistent at the one k-point (¼, ¼, ¼). Each run begins with a rough one in PBEsol, which in a charged cell gives a BRMIX warning, as it starts from neutral atoms. Every run is a single point at a structure that r²SCAN relaxed in our DFT code, in a cell that a learned potential had quenched. A defect's structure is a minimum from a search about one site. It needn't be the lowest there, nor its charge the stable one. The cell has one defect for about 100 O, and a uniform background cancels any charge. Its O are matched to the perfect film's by the least movement, which also names any vacant site, and a distance from the defect is from the nearest of that site and its H. The O K edge is the absorption of X-rays by one O's 1s electron, in the dipole approximation, as the mean of three polarisations. The cell is made self-consistent, without spin, with a whole 1s electron or half of one taken from that O and from the cell, in the meta-GGA r²SCAN or LAK. With that density held, the empty levels are found at four special k-points. A line's energy is its level, plus the cost in total energy of the whole hole in the same functional, plus one constant for each method, which puts crystalline ZnO's highest peak at 537.6 eV, the median of seven published spectra, which span 1.1 eV. Lines are Gaussians, 1 eV wide at half height, and there are no vibrations or excitations of a second electron. Everything is for 528 to 548 eV. The edge is where the cross-section first reaches 0.25 Mb, the mean energy is weighted by it, and a peak is a maximum that stands out by 3% of the highest. An initial-state shift is the depth of r²SCAN's 1s level with no hole, less the mean in the perfect cell. For that, the levels of the half of the atoms that lie furthest from the defect are aligned with the perfect cell's. The O is the hydroxyl's, or at a vacancy the one within 4 Å whose level the vacancy changes most, up or down. It's compared with the O at the same site of the perfect film. A film's spectrum would be the mean over all its O. In, Ga and Zn count as bonded to O within 2.65, 2.35 and 2.5 Å, and to H within 2.45, 2.2 and 2.25, and H to O within 1.3.", "film's_making": "The film is modelled by 6 cubic, periodic and stoichiometric cells of 168 atoms, with no surface and no hydrogen of their own. A learned potential cooled each from a melt, at 10 K/ps from 1,900 to 700 K, at no pressure. 2 more of this film's cells were dropped for beginning to crystallise. r²SCAN relaxed the cells to zero pressure, though a cube keeps a shear stress of about 1 GPa, and aged them: it put a vacancy (neutral, and +2) or a proton at each O, or a hydride beside each metal atom, relaxed, undid that and relaxed again, and kept any form that was over 0.04 eV lower with no O–O or metal–metal bond. A wider search can still find lower ones. A sputtered or ALD film isn't made so, and its structure may differ.", "known_errors": "At three sites in r²SCAN with a whole hole, a 3×3×3 mesh in place of the four k-points changed the cross-section by 1% on average, and moved the edge and peaks by at most 0.1 eV, though a faint peak can come or go. No larger cell was tried, and no second code has repeated a spectrum.", "lab_check": "Six measured peaks of crystalline β-Ga₂O₃, In₂O₃ and Mg(OH)₂ were compared with our nearest ones. On the scale that we had fixed beforehand, from the highest peaks of ZnO and MgO, r²SCAN's with a whole hole were 1.0 eV off on average, or 30% of the peaks' spacing, which misses our bar of 15%. That matched different peaks of MgO, so after seeing the spectra we set the scale here on ZnO alone. On it the miss is 0.5 eV (15%) with a whole hole in either functional, which is no fresh test. Half a hole does as well on the oxides, but gives no separate first peak in the hydroxide. The heights weren't checked, and we found no measured spectrum of a film like these or of a defect.", "series": "O K edges: oxygen vacancies in amorphous In–Ga–Zn oxide (In:Ga:Zn = 5:1:3)", "cell": {"name": "cell 2, site 113", "atoms_with_no_defect": "In40 Ga8 Zn24 O96", "side_Å": 12.97, "film's_density_g/cm³": 6.31}, "charge": "0", "metals_about_the_vacant_site_in_the_perfect_film": "In2GaZn", "atoms_within_4_Å_of_the_defect_or_described_below,_by_their_numbers_in_this_cell,_xyz_in_Å": "the vacant site: 0.00 0.00 0.00; Ga 45: 0.95 -1.40 -0.23; Zn 48: -0.38 -0.58 1.57; In 7: 0.90 2.17 -0.83; O 131: -2.08 0.45 1.53; O 151: 1.18 -1.43 -2.07; O 108: -0.76 2.82 0.27; O 159: 2.33 1.75 0.69; In 39: -2.52 1.65 -0.25; O 114: 0.35 0.91 2.87; O 72: -0.16 1.45 -2.69; O 124: 2.78 -1.30 0.33; O 89: 2.52 1.06 -1.83; O 80: 0.86 -3.31 0.05; O 129: -0.70 -2.17 2.66; Ga 41: 2.06 1.53 2.43; Zn 56: 1.34 0.15 -3.28; In 5: -1.40 2.24 2.42; O 99: -3.65 -0.14 -0.52; Ga 47: 3.64 -0.12 -0.79; Zn 70: -1.59 0.24 -3.58; Zn 54: -0.18 -2.38 -3.19", "about_this_form": ["In r²SCAN this form's highest filled level lies 0.3 to 0.7 eV under the conduction edge. "], "O": "atom 124", "is": "the most changed O within 4 Å", "neighbours_(and_how_many_O_each_metal_has)": "Ga at 1.84 Å (4 O), Ga at 1.91 Å (3 O), In at 2.16 Å (6 O)", "from_the_defect_Å": 3.09, "in_the_perfect_film": "Ga at 1.85 Å (4 O), Ga at 1.86 Å (4 O), In at 2.20 Å (6 O)", "moved_from_there_Å": 0.09, "initial-state_shift_in_r²SCAN_eV": -0.33, "of_which_the_change_from_the_perfect_film_eV": -0.37, "absorption_in_the_perfect_film": {"cross-section_in_Mb_at_every_0.5_eV_from_528_eV": {"r²SCAN, whole hole": "0.00 0.00 0.00 0.00 0.00 0.01 0.03 0.08 0.17 0.32 0.50 0.63 0.72 0.88 0.92 0.91 0.95 0.99 1.04 1.05 0.96 0.93 0.83 0.70 0.61 0.50 0.44 0.41 0.38 0.37 0.31 0.27 0.27 0.27 0.26 0.29 0.34 0.35 0.33 0.29 0.25", "r²SCAN, half a hole": "0.00 0.00 0.00 0.00 0.01 0.03 0.07 0.12 0.21 0.32 0.40 0.44 0.59 0.75 0.82 0.88 0.96 0.98 1.14 1.25 1.23 1.21 1.17 1.07 0.86 0.70 0.63 0.57 0.54 0.47 0.39 0.36 0.34 0.32 0.34 0.39 0.41 0.40 0.35 0.29 0.28", "LAK, whole hole": "0.00 0.00 0.00 0.00 0.00 0.01 0.03 0.08 0.17 0.32 0.50 0.62 0.70 0.84 0.90 0.94 1.01 1.02 0.98 0.93 0.88 0.88 0.81 0.70 0.61 0.50 0.43 0.39 0.36 0.35 0.31 0.26 0.27 0.27 0.26 0.29 0.33 0.34 0.32 0.27 0.25"}, "peaks_in_eV_(and_Mb)": {"r²SCAN, whole hole": "537.3 (1.06), 546.4 (0.35)", "r²SCAN, half a hole": "537.6 (1.25), 546.1 (0.41)", "LAK, whole hole": "536.2 (1.03), 546.3 (0.34)"}, "edge_eV": {"r²SCAN, whole hole": 532.3, "r²SCAN, half a hole": 532.2, "LAK, whole hole": 532.29}, "mean_energy_eV": {"r²SCAN, whole hole": 538.49, "r²SCAN, half a hole": 538.91, "LAK, whole hole": 538.48}}, "absorption_with_the_defect": {"cross-section_in_Mb_at_every_0.5_eV_from_528_eV": {"r²SCAN, whole hole": "0.00 0.00 0.00 0.00 0.01 0.04 0.10 0.17 0.24 0.31 0.42 0.55 0.72 0.84 0.89 0.93 0.88 0.90 0.94 0.89 0.88 0.91 0.89 0.75 0.60 0.53 0.49 0.44 0.38 0.33 0.32 0.33 0.32 0.30 0.31 0.34 0.34 0.33 0.31 0.28 0.27", "r²SCAN, half a hole": "0.00 0.00 0.00 0.02 0.05 0.09 0.15 0.20 0.24 0.30 0.35 0.46 0.65 0.78 0.87 0.90 0.91 1.02 1.02 0.98 1.02 1.16 1.18 1.01 0.88 0.79 0.70 0.57 0.48 0.44 0.43 0.41 0.38 0.38 0.41 0.41 0.39 0.37 0.32 0.30 0.32", "LAK, whole hole": "0.00 0.00 0.00 0.00 0.02 0.05 0.10 0.18 0.23 0.32 0.44 0.55 0.69 0.80 0.89 0.95 0.89 0.87 0.86 0.82 0.84 0.88 0.87 0.73 0.58 0.51 0.47 0.41 0.36 0.33 0.33 0.33 0.32 0.30 0.31 0.34 0.33 0.31 0.29 0.27 0.27"}, "peaks_in_eV_(and_Mb)": {"r²SCAN, whole hole": "535.4 (0.93), 536.9 (0.94), 538.7 (0.92), 545.7 (0.34)", "r²SCAN, half a hole": "536.7 (1.04), 538.8 (1.20), 545.2 (0.41)", "LAK, whole hole": "535.4 (0.95), 538.7 (0.89), 545.6 (0.34)"}, "edge_eV": {"r²SCAN, whole hole": 532.1, "r²SCAN, half a hole": 532.06, "LAK, whole hole": 532.12}, "mean_energy_eV": {"r²SCAN, whole hole": 538.54, "r²SCAN, half a hole": 538.86, "LAK, whole hole": 538.52}}, "change_from_the_perfect_film_eV": {"edge": {"r²SCAN, whole hole": -0.2, "r²SCAN, half a hole": -0.14, "LAK, whole hole": -0.17}, "mean energy": {"r²SCAN, whole hole": 0.04, "r²SCAN, half a hole": -0.05, "LAK, whole hole": 0.05}}, "run_times": ["r²SCAN ground state, with core levels and field gradients, in VASP, 2 runs (167 to 168 atoms): 593 to 703 s each on 16 vCPUs (Intel Xeon).", "r²SCAN single point with a core hole, and its absorption at that density, in VASP, 2 runs (167 to 168 atoms): 1,294 to 1,993 s each on 16 vCPUs (Intel Xeon).", "r²SCAN single point with half a core hole, and its absorption at that density, in VASP, 2 runs (167 to 168 atoms): 1,817 to 2,951 s each on 16 vCPUs (Intel Xeon).", "LAK single point with a core hole, and its absorption at that density, in VASP, 2 runs (167 to 168 atoms): 2,511 to 2,622 s each on 16 vCPUs (AMD EPYC).", "LAK ground state, with core levels and field gradients, in VASP, 2 runs (167 to 168 atoms): 982 to 1,091 s each on 16 vCPUs (AMD EPYC, Intel Xeon)."]}